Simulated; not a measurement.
{"formula": "Cr3Se2S2", "space_group": "C2/m", "property": "magnetic ground state among collinear orders", "method": {"name": "r²SCAN", "program": "dft", "known_error": "On metals of V to Ni other than oxides and halides in our tests, it told rightly whether a magnet has a net moment or is an antiferromagnet in 82 of 96, made strong magnets' net moments 14% too large on average, and gave moments to 13 of 22 that have no magnetic order. Its competing phases and elements may have used any of our builds. Put on one zero, their energies agreed within 0.13 meV per atom in nine of ten, but about one magnetic run in fifty ended in another state."}, "notes": ["The moments are spins alone, and a site's is that within a sphere whose radius is about 0.4 of its atom's shortest bond.", "A label such as Cr1 counts that element's sites, in the structure's order.", "The polarisation is averaged over about 0.1 eV.", "Without a U, r²SCAN can turn an insulating sulfide or selenide with moments into a metal, as r²SCAN did GaV₄S₈ in our tests, though most such metals had no gap in HSE06 either.", "r²SCAN can give a metal moments that are too large, or that the real one lacks, and can choose the wrong order.", "r²SCAN's large moments on Cr made several metals' volumes over 5% too large in our tests."], "caution": "Some of these results are doubtful; see the notes after them.", "structure": {"cell": {"a": 13.129, "b": 3.61, "c": 6.24, "beta": 116.73}, "sites": [["Cr", "2a", 0, 0, 0], ["Cr", "4i", 0.2637, 0, 0.2377], ["Se", "4i", 0.367, 0, 0.7029], ["S", "4i", 0.1312, 0, 0.8183]], "relaxed_in": "r²SCAN", "starting_structure": "a calculated one from the Alexandria database"}, "values": {"magnetic_order": "ferromagnetic", "kind_of_order_is_decided_in_this_method": true, "net_moment_μB_per_formula_unit": 10.0, "magnetisation_T": 0.88, "site_moments_μB": {"Cr1": 3.27, "Cr2": 2.99, "Se": -0.12, "S": -0.1}, "spin_polarisation_at_fermi_level_percent": 100, "whole_band_gap_of_the_insulating_spin_eV": 1.69, "list_of_orders": [{"order": "parallel spins", "energy_meV_per_magnetic_atom": 0}, {"order": "spins opposed in none of the Cr1–Cr2 pairs at 3.09 Å, none of the Cr2–Cr2 pairs at 3.35 Å, all at 3.89 Å, none of the Cr1–Cr2 pairs at 4.75 Å and all of the Cr2–Cr2 pairs at 5.56 Å", "energy_meV_per_magnetic_atom": 21}, {"order": "spins opposed in none of the Cr1–Cr2 pairs at 3.09 Å, half of the Cr2–Cr2 pairs at 3.35 Å, half at 3.89 Å, none of the Cr1–Cr2 pairs at 4.75 Å and none of the Cr2–Cr2 pairs at 5.56 Å", "energy_meV_per_magnetic_atom": 32}, {"order": "spins opposed in all of the Cr1–Cr2 pairs at 3.09 Å, half of the Cr2–Cr2 pairs at 3.35 Å, half at 3.89 Å, none of the Cr1–Cr2 pairs at 4.75 Å and all of the Cr2–Cr2 pairs at 5.56 Å", "energy_meV_per_magnetic_atom": 41}]}, "ground_state": {"method": "r²SCAN", "program": "dft", "energy_above_hull_meV_per_atom": 0}, "notes_on_the_results": {"notes": ["By their coarse meshes of k-points, the list's energies can be several meV off.", "This is the lowest state found from 14 collinear starts. The list's distances and energies, per Cr, are from rougher runs with fewer k-points, on the structure relaxed from parallel spins. With the two compared states relaxed and with the full k-points, the best other state (spins opposed in all of the Cr1–Cr2 pairs at 3.09 Å, half of Cr2–Cr2 at 3.35 Å, half at 3.89 Å, none of Cr1–Cr2 at 4.75 Å and all of Cr2–Cr2 at 5.56 Å) lies 11.5 meV per Cr higher. The list leaves out further states, from +35 up.", "The best other state, which lay at +41 meV per Cr in the rougher runs, has relaxed into a structure that differs from the ground state's by a strain of up to 3.2% and shifts of up to 0.07 Å. A start with parallel spins that is relaxed from there reaches no clearly lower form.", "It is a half-metal, with its gap in the minority spin."]}}